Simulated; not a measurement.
{"material": "amorphous SiO₂/largely crystalline HfO₂ with an oxide layer of 50% Al and 50% La", "family": "dipole layers between amorphous silica and largely crystalline hafnia", "design": {"dopant": "Al", "codopant": "La", "share": 50}, "added_cations_1e14_per_cm2": {"Al": 3.63, "La": 3.63}, "method": "Learned potentials made this structure. NEP89 quenched the two films, and PET-MAD relaxed them, and then, with every mass set to 25 u, melted the middle of the stack at 5000 K, held it at 3200 K for 4.5 ps, cooled it to 1400 K in 9 ps and then to 100 K, and relaxed it. r²SCAN at 500 eV (PAW, Γ point, dipole correction) then relaxed it for up to 12 steps, towards 0.12 eV/Å. Atoms tagged 0 stayed where the potentials put them, and those tagged 2 moved as one body. The undoped stacks' and crystalline oxides' values were calculated beforehand in the DFT code, with the same PAW files. A threshold shift is the vacuum step of a blank, which is the same stack with a layer of HfO₂, less this stack's.", "check_against_measurements": "This method missed its check: for six elements, differences between mean shifts were 0.32 V off, where 0.25 was allowed and predicting no change gives 0.44. That supports a large change's direction, and not its size. The other quantities are unchecked. Measured with Al alone, in other stacks: +40 mV for each 10¹⁴/cm² (Suarez-Segovia et al., IEEE Electron Device Letters), and +0.12 V for 0.56 nm of its oxide (Zheng et al., IEEE Transactions on Electron Devices, 2022).", "limits": "There is no silicon channel, gate metal or fixed charge, and the layer was put at the interface by hand. The potentials have no explicit long-range electrostatics. PET-MAD's energies favour large dipoles more than r²SCAN's do, so it probably exaggerates differences between layers. The slab's free faces can set its gap. The melt's height is fixed by an assumed volume for each oxide, which the added thickness mostly repeats.", "note": "This is one small glass. Its step scatters from glass to glass by 0.6 to 1.2 V, depending on the layer, so only the mean of many is a prediction. A state's shares are as the DFT code divides it among the atoms, and another division would give other shares.", "zero_of_the_shifts": "The blank only adds HfO₂ to HfO₂, which should shift nothing, yet its vacuum step lies 0.26 ± 0.05 V from that of the stack with no layer, for an unknown cause. So the zero of these shifts is unsure by about that much, and those from the blank were mostly more negative than the measured ones.", "threshold_shift_of_all_cells_V": {"mean": -0.405, "standard_error": 0.08, "cells": 128, "mean_from_the_stack_with_no_layer": -0.14}, "r2SCAN": {"vacuum_step_hafnia_less_silica_eV": 0.236, "slab_gap_eV": 3.731, "highest_filled_state_shares": {"O": 0.95, "Si": 0.0, "Hf": 0.05, "La": 0.0, "Al": 0.0}, "lowest_empty_state_shares": {"O": 0.7, "Si": 0.18, "Hf": 0.03, "La": 0.05, "Al": 0.04}, "threshold_shift_V": -1.601, "largest_force_left_eV_per_angstrom": 2.166, "dopants": {"Al": {"effective_coordination_number": 4.18, "oxygen_bond_angstrom": 1.792, "share_of_its_oxygens_on_Si": 0.47, "share_of_its_oxygens_on_Hf": 0.59}, "La": {"effective_coordination_number": 4.76, "oxygen_bond_angstrom": 2.402, "share_of_its_oxygens_on_Si": 0.17, "share_of_its_oxygens_on_Hf": 0.78}}, "Si_O_Si_bridges": 43, "oxygens_on_one_Si": 11, "O_O_bonds": 0}, "structure_from_the_learned_potentials": {"cell_angstrom": [10.5, 10.5, 29.0], "elements": "O O O O O Si Si O Si Si Si Si O O O O O O Si O O O Si O Si Si O Si Si O O O O O O Si O O O O Si O O O O Si Si Si O O O Si Si Si O O O O O O O Si O O O Si O O Si Si O O Hf O O O Hf Hf O O O O Hf O O Hf O O Hf O Hf O O O Hf O O O O O Hf Hf O O O O O O O Hf O O O O O O O Hf Hf Hf Hf O O O O O Hf O O Hf Hf O O Hf Hf O O Hf Hf O Hf Hf O O La O O Al O O Al O O O O La O Al La O O Al O La", "tags": "00011101110100101100001110110011101000110001010010101100001001111000111112211211212111211122221112222112222221121112112221112222221211211211122111111111111111111111", "positions_angstrom": [[0.65, 7.372, 8.64], [7.923, 1.244, 8.869], [8.606, 9.774, 5.856], [2.47, 2.833, 13.298], [2.885, 9.763, 10.634], [8.167, 6.408, 9.866], [7.054, 9.508, 6.298], [7.073, 5.893, 10.966], [8.085, 2.82, 9.216], [6.172, 4.524, 10.927], [3.577, 5.791, 7.231], [3.855, 8.684, 11.305], [9.646, 9.429, 8.163], [1.666, 3.479, 5.304], [8.865, 7.847, 10.178], [0.365, 2.667, 7.402], [0.965, 3.967, 10.934], [2.708, 5.801, 11.676], [6.63, 6.561, 7.034], [2.725, 1.775, 6.925], [2.504, 6.864, 6.631], [7.392, 6.573, 8.478], [3.634, 1.733, 13.42], [1.133, 1.112, 11.438], [6.34, 2.592, 13.324], [6.426, 0.661, 8.606], [5.567, 0.593, 9.923], [9.878, 4.283, 10.954], [10.016, 9.482, 6.595], [9.395, 3.806, 5.531], [9.242, 2.894, 10.329], [9.408, 5.38, 9.827], [5.18, 9.486, 11.811], [0.58, 0.2, 6.412], [6.633, 1.212, 12.367], [1.262, 1.297, 7.415], [8.175, 3.65, 7.844], [7.003, 2.709, 5.605], [6.743, 3.4, 9.937], [4.707, 4.862, 10.375], [0.353, 3.848, 6.255], [1.536, 0.612, 8.844], [5.041, 6.431, 7.322], [4.124, 1.539, 11.83], [3.737, 4.37, 6.485], [2.968, 6.465, 13.153], [5.783, 1.675, 5.914], [3.136, 2.977, 5.92], [9.377, 4.701, 12.402], [4.432, 2.27, 5.187], [3.211, 8.091, 12.722], [7.929, 3.869, 6.257], [3.486, 5.881, 10.189], [1.483, 0.013, 10.335], [6.676, 9.743, 7.871], [6.801, 7.912, 6.129], [5.627, 1.62, 7.548], [6.175, 0.134, 5.472], [4.03, 5.841, 14.13], [0.434, 5.36, 6.872], [0.163, 8.031, 6.178], [10.131, 8.451, 9.345], [0.35, 9.349, 10.49], [6.093, 3.917, 12.414], [4.034, 7.441, 10.274], [0.928, 6.899, 7.085], [2.892, 5.455, 8.662], [7.207, 5.324, 6.147], [5.384, 0.58, 11.495], [1.116, 6.057, 15.532], [4.988, 2.234, 14.151], [1.696, 6.898, 14.161], [2.299, 9.183, 14.519], [1.492, 0.136, 21.8], [10.236, 8.241, 23.81], [10.218, 2.082, 15.444], [3.164, 8.149, 17.445], [3.239, 1.552, 22.284], [6.313, 4.949, 18.806], [1.27, 0.305, 18.192], [6.74, 0.182, 23.755], [1.552, 8.218, 18.765], [10.237, 6.801, 22.287], [1.435, 8.892, 16.366], [8.301, 8.276, 14.094], [8.301, 2.262, 16.064], [4.987, 7.915, 21.997], [4.63, 1.347, 17.95], [0.998, 9.915, 19.936], [3.876, 8.785, 15.68], [4.988, 9.388, 23.385], [8.499, 5.387, 21.801], [3.238, 0.183, 23.757], [8.485, 7.913, 21.999], [5.193, 0.197, 19.55], [3.47, 6.515, 19.982], [7.567, 2.926, 14.259], [6.734, 8.241, 23.813], [4.988, 2.666, 21.993], [6.74, 5.431, 23.756], [4.988, 4.138, 23.384], [2.612, 1.877, 18.232], [2.101, 1.567, 16.233], [10.241, 5.432, 23.76], [3.238, 5.433, 23.758], [3.239, 8.243, 23.811], [8.499, 0.135, 21.801], [1.49, 5.385, 21.801], [10.24, 0.181, 23.758], [8.352, 5.21, 18.147], [5.056, 4.141, 16.239], [8.489, 2.664, 21.998], [9.03, 3.762, 19.306], [7.481, 7.169, 17.792], [9.949, 6.431, 18.578], [1.488, 7.914, 22.0], [6.836, 7.315, 20.229], [5.271, 6.675, 19.187], [3.237, 6.803, 22.286], [6.736, 6.802, 22.287], [1.489, 9.388, 23.386], [3.545, 3.621, 18.877], [6.596, 1.616, 20.161], [8.113, 0.306, 15.305], [4.993, 0.139, 21.8], [10.24, 2.991, 23.808], [8.489, 9.387, 23.386], [6.737, 2.992, 23.81], [1.491, 2.664, 21.997], [1.491, 4.137, 23.385], [8.514, 1.878, 19.359], [3.241, 2.992, 23.81], [7.152, 2.484, 17.701], [5.351, 3.367, 17.953], [6.738, 1.554, 22.285], [9.966, 8.798, 20.223], [7.077, 9.917, 18.893], [8.492, 4.137, 23.385], [8.28, 8.43, 19.247], [4.554, 8.835, 18.786], [0.141, 0.178, 16.486], [10.24, 1.55, 22.284], [4.99, 5.388, 21.799], [10.255, 1.17, 20.193], [7.07, 8.664, 16.053], [9.294, 1.218, 17.624], [3.169, 0.872, 20.028], [1.082, 3.022, 16.041], [0.437, 10.051, 14.427], [10.189, 6.746, 15.83], [5.004, 5.776, 15.647], [6.512, 6.505, 15.172], [1.202, 3.389, 17.789], [4.566, 6.645, 17.222], [8.598, 4.386, 16.371], [8.973, 10.126, 13.315], [1.904, 6.412, 16.929], [0.234, 7.687, 17.448], [1.664, 5.163, 19.248], [9.498, 9.01, 17.404], [1.127, 4.522, 15.15], [1.569, 2.706, 11.864], [3.172, 0.279, 13.848], [8.457, 5.713, 14.292]]}, "structure_after_r2SCAN": {"cell_angstrom": [10.5, 10.5, 29.0], "elements": "O O O O O Si Si O Si Si Si Si O O O O O O Si O O O Si O Si Si O Si Si O O O O O O Si O O O O Si O O O O Si Si Si O O O Si Si Si O O O O O O O Si O O O Si O O Si Si O O Hf O O O Hf Hf O O O O Hf O O Hf O O Hf O Hf O O O Hf O O O O O Hf Hf O O O O O O O Hf O O O O O O O Hf Hf Hf Hf O O O O O Hf O O Hf Hf O O Hf Hf O O Hf Hf O Hf Hf O O La O O Al O O Al O O O O La O Al La O O Al O La", "tags": "00011101110100101100001110110011101000110001010010101100001001111000111112211211212111211122221112222112222221121112112221112222221211211211122111111111111111111111", "positions_angstrom": [[0.65, 7.372, 8.64], [7.923, 1.244, 8.869], [8.606, 9.774, 5.856], [2.397, 2.65, 13.473], [2.882, 9.632, 10.532], [8.232, 6.327, 9.837], [7.054, 9.508, 6.298], [7.164, 5.832, 10.967], [8.145, 2.805, 9.21], [6.228, 4.482, 10.935], [3.577, 5.791, 7.231], [3.927, 8.615, 11.204], [9.646, 9.429, 8.163], [1.666, 3.479, 5.304], [8.894, 7.785, 10.169], [0.365, 2.667, 7.402], [1.12, 3.804, 10.88], [2.736, 5.695, 11.519], [6.63, 6.561, 7.034], [2.725, 1.775, 6.925], [2.504, 6.864, 6.631], [7.392, 6.573, 8.478], [3.636, 1.597, 13.736], [1.205, 1.038, 11.432], [6.385, 2.487, 13.233], [6.426, 0.661, 8.606], [5.484, 0.634, 9.872], [10.048, 4.199, 10.854], [10.016, 9.482, 6.595], [9.395, 3.806, 5.531], [9.383, 2.836, 10.212], [9.493, 5.318, 9.747], [5.171, 9.513, 11.722], [0.58, 0.2, 6.412], [6.633, 1.171, 12.205], [1.262, 1.297, 7.415], [8.175, 3.65, 7.844], [7.003, 2.709, 5.605], [6.846, 3.368, 9.976], [4.809, 4.828, 10.28], [0.353, 3.848, 6.255], [1.536, 0.612, 8.844], [5.041, 6.431, 7.322], [4.06, 1.607, 11.935], [3.737, 4.37, 6.485], [3.007, 6.301, 13.002], [5.783, 1.675, 5.914], [3.136, 2.977, 5.92], [9.502, 4.631, 12.266], [4.432, 2.27, 5.187], [3.366, 7.903, 12.581], [7.929, 3.869, 6.257], [3.582, 5.843, 10.119], [1.514, -0.037, 10.321], [6.676, 9.743, 7.871], [6.801, 7.912, 6.129], [5.627, 1.62, 7.548], [6.175, 0.134, 5.472], [3.986, 5.58, 13.983], [0.434, 5.36, 6.872], [0.163, 8.031, 6.178], [10.129, 8.436, 9.339], [0.334, 9.339, 10.478], [6.078, 3.869, 12.407], [4.162, 7.388, 10.165], [0.928, 6.899, 7.085], [2.892, 5.455, 8.662], [7.207, 5.324, 6.147], [5.261, 0.632, 11.455], [1.088, 5.965, 15.247], [5.167, 2.019, 14.163], [1.725, 6.817, 13.918], [2.359, 8.948, 14.289], [1.559, -0.001, 21.29], [10.303, 8.104, 23.3], [10.514, 1.862, 15.064], [3.192, 7.891, 17.203], [3.306, 1.415, 21.774], [6.427, 4.751, 18.568], [1.402, 0.291, 17.468], [6.808, 0.046, 23.245], [1.566, 8.18, 18.412], [10.304, 6.664, 21.777], [1.445, 8.674, 16.05], [8.197, 8.195, 13.773], [8.652, 2.262, 15.736], [5.055, 7.778, 21.487], [4.897, 1.154, 17.474], [1.109, 9.967, 19.35], [3.96, 8.567, 15.487], [5.056, 9.252, 22.875], [8.567, 5.25, 21.291], [3.306, 0.046, 23.247], [8.552, 7.776, 21.489], [5.293, -0.035, 19.082], [3.355, 6.342, 19.554], [7.731, 2.763, 14.008], [6.802, 8.104, 23.303], [5.055, 2.53, 21.483], [6.807, 5.295, 23.246], [5.056, 4.001, 22.874], [2.843, 1.725, 17.589], [2.894, 1.876, 15.513], [10.308, 5.295, 23.25], [3.306, 5.297, 23.248], [3.306, 8.106, 23.301], [8.567, -0.002, 21.291], [1.558, 5.249, 21.291], [10.308, 0.044, 23.248], [8.396, 5.056, 17.77], [5.369, 3.969, 15.952], [8.556, 2.527, 21.488], [9.415, 3.736, 18.911], [7.628, 6.954, 17.31], [9.95, 6.363, 18.36], [1.555, 7.777, 21.49], [6.872, 7.134, 19.753], [5.229, 6.361, 18.955], [3.304, 6.666, 21.776], [6.803, 6.666, 21.777], [1.556, 9.251, 22.876], [3.685, 3.401, 18.478], [6.716, 1.457, 19.642], [8.412, 0.192, 15.05], [5.06, 0.003, 21.29], [10.308, 2.854, 23.298], [8.556, 9.25, 22.876], [6.804, 2.856, 23.3], [1.558, 2.527, 21.487], [1.558, 4.0, 22.876], [8.693, 1.898, 18.996], [3.308, 2.855, 23.3], [7.503, 2.675, 17.377], [5.547, 3.164, 17.659], [6.805, 1.417, 21.775], [9.999, 8.97, 19.707], [7.047, 9.606, 18.313], [8.559, 4.001, 22.875], [8.363, 8.25, 18.852], [4.585, 8.607, 18.47], [-0.048, -0.168, 16.051], [10.307, 1.414, 21.774], [5.057, 5.251, 21.289], [10.457, 1.216, 19.699], [6.88, 8.553, 15.81], [9.364, 1.078, 17.295], [3.231, 0.673, 19.433], [1.391, 2.912, 15.367], [0.51, 9.82, 14.037], [10.193, 6.698, 15.541], [5.05, 5.574, 15.423], [6.421, 6.449, 14.85], [1.425, 3.156, 17.164], [4.561, 6.341, 16.992], [8.838, 4.354, 15.976], [8.997, 9.994, 12.956], [1.85, 6.2, 16.685], [0.282, 7.524, 17.178], [1.573, 4.748, 18.846], [9.488, 8.797, 17.058], [0.973, 4.498, 14.725], [1.755, 2.587, 11.88], [3.317, -0.01, 13.643], [8.451, 5.734, 14.037]]}, "run_times": ["melt and quench of 2 cells with the learned potential PET-MAD, 64 runs (164 atoms): 2,289 to 4,539 s each on 4 vCPUs (AMD EPYC, Intel Xeon).", "r²SCAN relaxation, 128 runs (164 atoms): 127 to 995 s each on 16 vCPUs (AMD EPYC, Intel Xeon).", "HSE06 single point, 4 runs (164 atoms): 463 to 758 s each on 16 vCPUs (AMD EPYC)."]}